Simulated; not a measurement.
{"formula": "TmP5", "space_group": "P2_1/m", "property": "surface energy and band edges", "of": {"face": "(1 0 -1)", "termination": "2 P, with TmP2 at 1.84 Å beneath it as cut"}, "method": {"name": "r²SCAN on a slab, with HSE06 for the band edges that are marked so", "program": "our DFT code", "known_error": "In our tests on ten faces, ionisation energies were on average 0.4 eV off in HSE06 and 0.8 in r²SCAN, and up to 1.1 and 1.7 too low (MgO), and seven faces' affinities 0.3 and 0.4 eV off on average, and up to 0.9 and 1.2; the surface energy is untested."}, "notes": ["The band edges given are the crystal's own.", "Broken P–P bonds may be left dangling, and a face that rebonds can have a far lower energy and other band edges.", "The surface stress is rough: in our test on one face of a metal, it went from 0.8 to 1.9 N/m with the mesh and the thickness.", "The cut isn't flat, but goes round some atoms.", "The cut breaks 16.7 Tm–P (2.94 to 3.02 Å) and 3.3 P–P (2.21 Å) bonds per nm², for the two new faces together.", "The band edges leave out the 4f levels of Tm, which may really lie in the gap and set the ionisation energy or the affinity.", "The slab is bare and stoichiometric. A learned potential (PET-OMat) chose its cut and starting positions, from which r²SCAN relaxed it, with its middle held. A reconstruction may have been missed.", "The remaining notes are on the crystal's structure and ground state.", "Tm is calculated as trivalent, with its 4f electrons held in the core, so their moment and levels are left out. Its PAW file is pslibrary's, regenerated with an added f projector that was set by agreement with VASP.", "Tm's empty 4f level may really lie below the conduction band, and narrow the gap."], "caution": "Some of these results are doubtful; see the notes after them.", "values": {"surface_energy_J_per_m2": 0.92, "ionisation_energy_eV": 5.68, "electron_affinity_eV": 5.34, "ionisation_energy_hse06_eV": 6.12, "electron_affinity_hse06_eV": 5.44, "work_function_eV": 5.02, "gap_at_face_eV": 0.0, "tensile_surface_stress_averaged_over_directions_N_per_m": 0.3, "outer_atoms_move_out_from_slab_middle_A": {"P": -0.47}}, "structure": {"cell": {"a": 4.926, "b": 9.335, "c": 5.314, "beta": 102.45}, "sites": [["Tm", "2e", 0.0014, 0.25, 0.3474], ["P", "2e", 0.275, 0.25, 0.8916], ["P", "4f", 0.285, 0.5286, 0.4041], ["P", "4f", 0.3841, 0.5929, 0.0437]], "relaxed_in": "r²SCAN", "starting_structure": "a calculated one from the Materials Project", "slab": {"atoms": 60, "thickness_A": 19.9, "surface_cell": {"a": 6.42, "b": 9.34, "gamma": 90.0}}}, "ground_state": {"method": "r²SCAN", "program": "our DFT code", "energy_above_hull_meV_per_atom": 0, "magnetic_order_without_4f_moments": "none"}, "notes_on_the_results": {"notes": ["Relaxing forms new P–P bonds of 2.21 Å in place of severed ones.", "It moves P atoms by up to 1.5 Å, so the values are of a face that has rearranged, and may no longer end as it was cut.", "The face has states of its own at the Fermi level. Moments or a larger reconstruction could open a gap and lower the energy.", "In the slab's middle the Fermi level lies 0.3 eV above the crystal's gap. In a thick crystal, charge would pass between the face and the inside and bend the bands, so the ionisation energy and the affinity may be too high by about as much.", "HSE06 was run on a mesh that is coarse for a slab with no gap, so its band edges are less sure.", "Another cut of this face gives 0.79 J/m².", "The remaining notes are on the crystal's structure and ground state.", "In r²SCAN, a gap as narrow as this crystal's is often half the real one, or less."]}, "run_times": {"this_property": ["The learned potential PET-OMat, first guess at the structure, which DFT may not use (12 atoms): 12 s on 4 vCPUs (AMD EPYC).", "The learned potential PET-OMat, screening and relaxations of candidate slabs, 4 runs (at most 128 atoms): from 45 s (1 face) to 5.7 min (14 faces) on 16 vCPUs (AMD EPYC), summing to 10 min.", "Our DFT code, r²SCAN relaxation in a fixed cell, 11 runs (cell with vacuum): from 47 s (36 atoms, 12 k-points, 7 steps) to 3.6 min (60 atoms, 9 k-points, 24 steps) on 16 vCPUs (Intel Xeon), summing to 17 min.", "Our DFT code, r²SCAN single point, 17 runs: from 14 s (24 atoms, 16 k-points, cell with vacuum) to 83 s (84 atoms, 9 k-points, cell with vacuum) on 16 vCPUs (Intel Xeon), summing to 12 min.", "Our DFT code, r²SCAN single point, 4 runs: from 19 s (12 atoms, 135 k-points) to 47 s (36 atoms, 6 k-points, cell with vacuum) on 4 vCPUs (Intel Xeon), summing to 1.8 min.", "Our DFT code, r²SCAN single point with band energies, 4 runs (cell with vacuum): from 71 s (60 atoms, 15 k-points, bands at 14 k-points) to 2.3 min (72 atoms, 18 k-points, bands at 22 k-points) on 16 vCPUs (Intel Xeon), summing to 7.4 min.", "Our DFT code, r²SCAN single point with band energies, 2 runs (12 atoms, bands at 1 k-point): 13 s (72 k-points) and 13 s (90 k-points) on 4 vCPUs (Intel Xeon).", "Our DFT code, HSE06 single point with band energies (12 atoms, 72 k-points, bands at 3 k-points): 2.4 min on 16 vCPUs (Intel Xeon).", "Our DFT code, HSE06 single point, 5 runs (cell with vacuum): from 8.3 min (24 atoms, 16 k-points) to 2.4 h (60 atoms, 4 k-points) on 16 vCPUs, summing to 3.7 h.", "Together these used 73 vCPU-hours.", "These runs were for 5 cuts of its faces together."]}}